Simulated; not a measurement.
{"formula": "Al16Si2B6O37", "space_group": "C2/m", "property": "band gap", "method": {"name": "HSE06, without phonons or spin–orbit coupling, but for the values that name the coupling", "program": "dft"}, "notes": ["Coordinates of k are in the reciprocal axes of the conventional cell."], "values": {"band_gap_eV": 6.3, "gap_type": "indirect, but nearly direct", "valence_top_at": "zone-boundary point k = (1, 0, −0.5)", "conduction_bottom_at": "Γ", "least_direct_gap_eV": 6.32, "least_direct_gap_at": "Γ", "band_gap_with_spin_orbit_eV": 6.3}, "structure": {"cell": {"a": 14.766, "b": 5.571, "c": 15.081, "beta": 92.12}, "sites": [["Al", "4e", 0.25, 0.25, 0], ["Al", "4f", 0.25, 0.25, 0.5], ["Al", "4i", 0.0709, 0, 0.5676], ["Al", "4i", 0.1773, 0, 0.8419], ["Al", "4i", 0.3103, 0, 0.6575], ["Al", "4i", 0.3683, 0, 0.8372], ["Al", "8j", 0.0038, 0.246, 0.7421], ["Si", "4i", 0.0746, 0, 0.0809], ["B", "4i", 0.1216, 0, 0.3821], ["B", "4i", 0.3647, 0, 0.1365], ["B", "4i", 0.3973, 0, 0.3982], ["O", "2a", 0, 0, 0], ["O", "4i", 0.0555, 0, 0.4504], ["O", "4i", 0.0703, 0, 0.298], ["O", "4i", 0.0753, 0, 0.7818], ["O", "4i", 0.1763, 0, 0.0422], ["O", "4i", 0.1975, 0, 0.5619], ["O", "4i", 0.2652, 0, 0.7667], ["O", "4i", 0.2958, 0, 0.9335], ["O", "4i", 0.3318, 0, 0.4593], ["O", "4i", 0.4236, 0, 0.2073], ["O", "4i", 0.4236, 0, 0.722], ["O", "8j", 0.0642, 0.239, 0.141], ["O", "8j", 0.0673, 0.2847, 0.6328], ["O", "8j", 0.1674, 0.2878, 0.8998], ["O", "8j", 0.1796, 0.2154, 0.3936]], "relaxed_in": "r²SCAN", "starting_structure": "a calculated one from the Open Quantum Materials Database"}, "ground_state": {"method": "r²SCAN", "program": "dft", "energy_above_hull_meV_per_atom": 0, "band_gap_eV": 5.1, "magnetic_order": "none"}, "notes_on_the_results": {"notes": ["Spin–orbit coupling doesn't change the gap in r²SCAN on this structure, and so is taken not to change HSE06's."], "on_the_method": {"known_error": "In our tests on 19 crystals other than halides to which it gave over 6 eV, HSE06 missed the measured gap, mostly an edge of absorption, by 0.65 eV on average, and was usually too narrow."}}, "run_times": {"this_property": ["HSE06 single point with band energies (61 atoms, 12 k-points, bands at 3 k-points): 50 s on 16 vCPUs (AMD EPYC).", "r²SCAN+SOC single point with band energies (61 atoms, 16 k-points, with a search for the band edges over many further k-points): 37 s on 16 vCPUs (AMD EPYC).", "Together these used 23 vCPU-minutes.", "Of these, the runs added for a study of the band edges with spin–orbit coupling (methods run: r²SCAN+SOC) used 9.9 vCPU-minutes.", "A calculation may also rest on runs that weren't added for it."]}}